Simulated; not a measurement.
{"formula": "Ca2Pd5SnGe2", "space_group": "P4/mbm", "property": "plasma frequency and Fermi velocity", "method": {"name": "r²SCAN", "program": "The DFT code and BoltzTraP2 26.3.1", "known_error": "In our tests on 28 metals, its plasma frequencies missed the measured ones by 13% in the median and were mostly too high, most of all in the magnets Fe and FeSn, at 1.7 and 2.6 times the measured."}, "notes": ["BoltzTraP2 interpolated the bands from 2600 irreducible k-points. The sums over the Fermi surface are at 300 K, without spin–orbit coupling. The plasma frequency is Drude's, unscreened. All electrons are taken to have one mean free path λ, which isn't calculated. Correlations that make electrons heavier are left out."], "values": {"plasma_frequency_eV": 3.86, "rms_fermi_velocity_1e5_m_per_s": 4.92, "resistivity_times_mean_free_path_1e-16_ohm_m2": 18.4, "lowest_plasma_frequency_eV": 3.13, "highest_plasma_frequency_eV": 5.01, "resistivity_times_mean_free_path_along_best_axis_1e-16_ohm_m2": 12.4, "resistivity_times_mean_free_path_along_worst_axis_1e-16_ohm_m2": 24.4}, "structure": {"cell": {"a": 10.254, "c": 3.51}, "sites": [["Ca", "4g", 0.1744, 0.6744, 0], ["Pd", "2c", 0, 0.5, 0.5], ["Pd", "8j", 0.0615, 0.2052, 0.5], ["Sn", "2a", 0, 0, 0], ["Ge", "4g", 0.375, 0.875, 0]], "relaxed_in": "r²SCAN", "starting_structure": "a calculated one from the Alexandria database"}, "ground_state": {"method": "r²SCAN", "program": "dft", "energy_above_hull_meV_per_atom": 80, "magnetic_order": "none"}, "notes_on_the_results": {"notes": ["The plasma frequency is 3.13 eV in the ab plane and 5.01 along c, with a root mean square of 3.86. On their own k-mesh, these sums have 0.43 states per eV and atom at the Fermi level.", "The resistivity times λ is 24.4 × 10⁻¹⁶ Ω m² in the ab plane and 12.4 along c, with a harmonic mean of 18.4."]}, "run_times": {"this_property": ["r²SCAN single point with band energies, 15 runs (20 atoms, 112 k-points): from 25 s (bands at 36 k-points) to 1.7 min (bands at 650 k-points) on 16 vCPUs (Intel Xeon), summing to 15 min.", "BoltzTraP2, band interpolation and Boltzmann transport, 6 runs (20 atoms): from 2 s (8 bands, 36 irreducible k-points) to 58 s (10 bands, 2,600 irreducible k-points) on 4 vCPUs (Intel Xeon), summing to 83 s.", "Together these used 4.2 vCPU-hours."]}}